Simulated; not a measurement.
{"formula": "Li4GeS4", "space_group": "Pnma", "property": "electronic permittivity and Born charges", "method": {"name": "HSE06 perturbation theory, with the ions held, on the structure from r²SCAN", "program": "dft", "known_error": "In our tests of HSE06 on 19 crystals without moments, the electronic permittivity was typically 2% from the measured one, and at worst 35% too low."}, "notes": ["Those differ slightly, which adds to the error of any difference between the runs, and can by itself fail a check.", "The indices and the reflectance, at normal incidence, hold well below the gap and above the vibrations, and the polarisability is by Clausius and Mossotti's relation. A single permittivity is a mean over directions, and the single index and the reflectance follow from the mean electronic permittivity. The principal indices are listed lowest first, and the birefringence is their spread.", "Tensors have x along a and y in the plane of a and b, and a Born tensor is that of the atom at its site's listed position, with a row for each direction of the field. An element's sites are numbered in the structure's order.", "The structure's stability wasn't tested in HSE06.", "The remaining notes are on the crystal's structure and ground state.", "The gap in r²SCAN is typically 20 to 30% too narrow, by our tests."], "caution": "Some of these results are doubtful; see the notes after them.", "values": {"electronic_permittivity": 3.98, "refractive_index": 1.99, "principal_refractive_indices": [1.938, 1.99, 2.052], "birefringence": 0.114, "reflectance_below_the_gap": 0.11, "electronic_polarisability_Å3_per_formula_unit": 20.0, "electronic_permittivity_tensor": [[3.75, 0, 0], [0, 3.96, 0], [0, 0, 4.21]], "born_charges_e": [{"site": "Li1", "mean": 1.15, "tensor": [[0.9, -0.22, 0.13], [-0.2, 1.17, -0.17], [-0.03, 0.09, 1.4]]}, {"site": "Li2", "mean": 1.0, "tensor": [[0.86, 0, -0.11], [0, 1.18, 0], [-0.19, 0, 0.95]]}, {"site": "Li3", "mean": 1.1, "tensor": [[1.32, 0.15, -0.09], [-0.12, 0.93, 0.13], [0.1, -0.12, 1.07]]}, {"site": "Ge", "mean": 2.54, "tensor": [[2.19, 0, 0.05], [0, 2.64, 0], [-0.01, 0, 2.8]]}, {"site": "S1", "mean": -1.75, "tensor": [[-2.11, 0, -0.25], [0, -1.54, 0], [-0.3, 0, -1.61]]}, {"site": "S2", "mean": -1.68, "tensor": [[-1.27, 0, 0], [0, -1.43, 0], [-0.03, 0, -2.33]]}, {"site": "S3", "mean": -1.74, "tensor": [[-1.6, 0.25, 0.05], [0.39, -1.94, -0.3], [0.09, -0.24, -1.67]]}]}, "structure": {"cell": {"a": 14.056, "b": 7.744, "c": 6.172}, "sites": [["Li", "4a", 0, 0, 0], ["Li", "4c", 0.0874, 0.25, 0.3724], ["Li", "8d", 0.1778, 0.5012, 0.8135], ["Ge", "4c", 0.4112, 0.25, 0.851], ["S", "4c", 0.0621, 0.25, 0.7684], ["S", "4c", 0.414, 0.25, 0.2091], ["S", "8d", 0.1563, 0.5141, 0.2186]], "relaxed_in": "r²SCAN", "starting_structure": "a measured one from the Crystallography Open Database"}, "ground_state": {"method": "r²SCAN", "program": "dft", "energy_above_hull_meV_per_atom": 0, "magnetic_order": "none"}, "notes_on_the_results": {"notes": ["The field's k-mesh was a little too coarse. So HSE06's response is corrected by two thirds of the change that r²SCAN shows from that mesh to a converged one, since HSE06's electronic permittivity changed by about that share in our tests. Uncorrected, the mean electronic permittivity is 3.90."]}, "run_times": {"this_property": ["HSE06 single point (36 atoms, 4 k-points): 17 s on 16 vCPUs (Intel Xeon).", "HSE06 DFPT permittivity and Born charges with their ground state (36 atoms, 4 k-points): 15 min on 16 vCPUs (Intel Xeon).", "r²SCAN DFPT permittivity and Born charges with their ground state (36 atoms, 4 k-points): 61 s on 16 vCPUs (Intel Xeon).", "r²SCAN DFPT permittivity and Born charges with their ground state (36 atoms, 18 k-points, further k-points of its own for the field's response): 47 s on 16 vCPUs (AMD EPYC).", "Together these used 4.6 vCPU-hours."]}}